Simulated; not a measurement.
{"film": "amorphous InGaZnO₄ of low density (4.75 g/cm³)", "defect": "one added H", "method": "Plane-wave PAW DFT in VASP 6.6.1, with the potentials In_d, Ga_d_GW, Zn, O and H, at 450 eV, in a periodic amorphous cell of about 72 metal atoms, made self-consistent at the one k-point (¼, ¼, ¼). Each run begins with a rough one in PBEsol, which in a charged cell gives a BRMIX warning, as it starts from neutral atoms. Every run is a single point at a structure that r²SCAN relaxed in our DFT code, in a cell that a learned potential had quenched. A defect's structure is a minimum from a search about one site. It needn't be the lowest there, nor its charge the stable one. The cell has one defect for about 100 O, and a uniform background cancels any charge. Its O are matched to the perfect film's by the least movement, which also names any vacant site, and a distance from the defect is from the nearest of that site and its H. The O K edge is the absorption of X-rays by one O's 1s electron, in the dipole approximation, as the mean of three polarisations. The cell is made self-consistent, without spin, with a whole 1s electron or half of one taken from that O and from the cell, in the meta-GGA r²SCAN or LAK. With that density held, the empty levels are found at four special k-points. A line's energy is its level, plus the cost in total energy of the whole hole in the same functional, plus one constant for each method, which puts crystalline ZnO's highest peak at 537.6 eV, the median of seven published spectra, which span 1.1 eV. Lines are Gaussians, 1 eV wide at half height, and there are no vibrations or excitations of a second electron. Everything is for 528 to 548 eV. The edge is where the cross-section first reaches 0.25 Mb, the mean energy is weighted by it, and a peak is a maximum that stands out by 3% of the highest. An initial-state shift is the depth of r²SCAN's 1s level with no hole, less the mean in the perfect cell. For that, the levels of the half of the atoms that lie furthest from the defect are aligned with the perfect cell's. The O is the hydroxyl's, or at a vacancy the one within 4 Å whose level the vacancy changes most, up or down. It's compared with the O at the same site of the perfect film. A film's spectrum would be the mean over all its O. The initial-state shifts aren't corrected for the charged defect's periodic images or background. In, Ga and Zn count as bonded to O within 2.65, 2.35 and 2.5 Å, and to H within 2.45, 2.2 and 2.25, and H to O within 1.3.", "film's_making": "The film is modelled by 8 cubic, periodic and stoichiometric cells of 168 atoms, with no surface and no hydrogen of their own. A learned potential cooled each from a melt, at 10 K/ps from 1,900 to 700 K, in a swollen box that it then released, which left it less dense, with wider voids. r²SCAN relaxed the cells to zero pressure, though a cube keeps a shear stress of about 1 GPa, and aged them: it put a vacancy (neutral, and +2) or a proton at each O, or a hydride beside each metal atom, relaxed, undid that and relaxed again, and kept any form that was over 0.04 eV lower with no O–O or metal–metal bond. A wider search can still find lower ones. A sputtered or ALD film isn't made so, and its structure may differ.", "known_errors": "At three sites in r²SCAN with a whole hole, a 3×3×3 mesh in place of the four k-points changed the cross-section by 1% on average, and moved the edge and peaks by at most 0.1 eV, though a faint peak can come or go. No larger cell was tried, and no second code has repeated a spectrum.", "lab_check": "Six measured peaks of crystalline β-Ga₂O₃, In₂O₃ and Mg(OH)₂ were compared with our nearest ones. On the scale that we had fixed beforehand, from the highest peaks of ZnO and MgO, r²SCAN's with a whole hole were 1.0 eV off on average, or 30% of the peaks' spacing, which misses our bar of 15%. That matched different peaks of MgO, so after seeing the spectra we set the scale here on ZnO alone. On it the miss is 0.5 eV (15%) with a whole hole in either functional, which is no fresh test. Half a hole does as well on the oxides, but gives no separate first peak in the hydroxide. The heights weren't checked, and we found no measured spectrum of a film like these or of a defect.", "series": "O K edges: added H atoms in amorphous InGaZnO₄ of low density (4.75 g/cm³)", "cell": {"name": "cell 4, site 149", "atoms_with_no_defect": "In24 Ga24 Zn24 O96", "side_Å": 13.71, "film's_density_g/cm³": 4.75}, "charge": "+1", "hydrogen_is": "a hydroxyl", "atoms_within_4_Å_of_the_defect_or_described_below,_by_their_numbers_in_this_cell,_xyz_in_Å": "H 168: 0.00 0.00 0.00; O 153: 0.02 -1.00 0.30; O 149: -0.20 1.40 -0.44; Zn 57: -1.30 -1.85 -1.09; In 20: 0.14 -0.88 2.39; Ga 35: -0.76 1.22 -2.16; Zn 56: 1.53 -2.01 -0.65; Zn 61: -0.74 2.52 0.94; O 104: 2.66 -0.34 -0.90; O 167: 1.80 0.66 2.17; O 107: -1.92 -0.33 -2.45; O 111: 0.75 0.77 -3.08; O 75: 0.22 -2.69 -1.85; O 127: -3.02 -1.60 -0.36; In 17: 3.12 1.37 0.49; Ga 41: 2.39 0.83 -2.33; O 133: -2.22 1.68 2.08; O 150: -1.47 -2.24 2.69; O 88: 1.84 -2.00 2.85; O 114: 0.21 2.69 2.92", "about_this_form": ["The film doesn't go back once this defect is undone, so its changes include a lasting rearrangement."], "O": "atom 153", "is": "a hydroxyl's O", "neighbours_(and_how_many_O_each_metal_has)": "Zn at 2.05 Å (4 O), In at 2.10 Å (5 O), Zn at 2.10 Å (4 O); H at 1.042 Å", "from_the_defect_Å": 1.04, "in_the_perfect_film": "Zn at 2.05 Å (4 O), Zn at 2.05 Å (4 O), In at 2.10 Å (5 O), In at 2.21 Å (5 O)", "moved_from_there_Å": 0.47, "initial-state_shift_in_r²SCAN_eV": 0.6, "of_which_the_change_from_the_perfect_film_eV": 0.26, "absorption_in_the_perfect_film": {"cross-section_in_Mb_at_every_0.5_eV_from_528_eV": {"r²SCAN, whole hole": "0.00 0.00 0.00 0.00 0.00 0.02 0.06 0.17 0.42 0.65 0.77 0.85 0.90 0.89 0.78 0.79 0.95 0.94 0.74 0.65 0.76 0.82 0.69 0.55 0.47 0.43 0.43 0.43 0.39 0.36 0.35 0.34 0.34 0.36 0.39 0.40 0.41 0.38 0.37 0.36 0.32", "r²SCAN, half a hole": "0.00 0.00 0.00 0.00 0.01 0.04 0.11 0.25 0.41 0.57 0.71 0.81 0.92 0.86 0.77 0.90 1.11 1.08 0.88 0.89 1.02 0.99 0.87 0.74 0.63 0.61 0.60 0.55 0.50 0.47 0.44 0.42 0.42 0.45 0.46 0.46 0.44 0.44 0.43 0.39 0.37", "LAK, whole hole": "0.00 0.00 0.00 0.00 0.00 0.02 0.07 0.20 0.43 0.61 0.76 0.86 0.90 0.86 0.79 0.87 0.95 0.85 0.67 0.63 0.74 0.74 0.60 0.51 0.46 0.42 0.42 0.42 0.39 0.37 0.36 0.35 0.35 0.37 0.39 0.40 0.39 0.37 0.36 0.34 0.31"}, "peaks_in_eV_(and_Mb)": {"r²SCAN, whole hole": "534.2 (0.91), 536.2 (0.98), 538.4 (0.83), 545.8 (0.41)", "r²SCAN, half a hole": "534.1 (0.92), 536.2 (1.14), 538.1 (1.03), 545.3 (0.46)", "LAK, whole hole": "534.1 (0.90), 536.0 (0.95), 538.2 (0.77), 545.6 (0.41)"}, "edge_eV": {"r²SCAN, whole hole": 531.7, "r²SCAN, half a hole": 531.5, "LAK, whole hole": 531.62}, "mean_energy_eV": {"r²SCAN, whole hole": 538.42, "r²SCAN, half a hole": 538.67, "LAK, whole hole": 538.39}}, "absorption_with_the_defect": {"cross-section_in_Mb_at_every_0.5_eV_from_528_eV": {"r²SCAN, whole hole": "0.00 0.00 0.00 0.00 0.00 0.00 0.00 0.02 0.06 0.15 0.30 0.41 0.50 0.58 0.63 0.70 0.65 0.65 0.75 0.79 0.72 0.79 1.14 1.52 1.62 1.38 1.03 0.73 0.54 0.44 0.40 0.39 0.38 0.37 0.38 0.38 0.37 0.33 0.30 0.30 0.30", "r²SCAN, half a hole": "0.00 0.00 0.00 0.00 0.00 0.00 0.01 0.03 0.08 0.18 0.27 0.40 0.51 0.55 0.61 0.57 0.57 0.65 0.76 0.81 0.69 0.66 0.80 0.93 1.04 1.28 1.54 1.54 1.22 0.89 0.73 0.66 0.59 0.58 0.56 0.52 0.45 0.40 0.38 0.37 0.37", "LAK, whole hole": "0.00 0.00 0.00 0.00 0.00 0.00 0.00 0.02 0.06 0.15 0.30 0.40 0.50 0.57 0.62 0.68 0.65 0.68 0.77 0.76 0.68 0.79 1.17 1.49 1.52 1.30 0.98 0.71 0.54 0.45 0.40 0.38 0.37 0.37 0.38 0.38 0.37 0.33 0.30 0.30 0.30"}, "peaks_in_eV_(and_Mb)": {"r²SCAN, whole hole": "535.5 (0.70), 537.4 (0.79), 539.9 (1.63)", "r²SCAN, half a hole": "535.0 (0.61), 537.3 (0.82), 541.2 (1.59)", "LAK, whole hole": "537.2 (0.78), 539.8 (1.54)"}, "edge_eV": {"r²SCAN, whole hole": 532.82, "r²SCAN, half a hole": 532.88, "LAK, whole hole": 532.84}, "mean_energy_eV": {"r²SCAN, whole hole": 539.6, "r²SCAN, half a hole": 540.25, "LAK, whole hole": 539.59}}, "change_from_the_perfect_film_eV": {"edge": {"r²SCAN, whole hole": 1.13, "r²SCAN, half a hole": 1.38, "LAK, whole hole": 1.22}, "mean energy": {"r²SCAN, whole hole": 1.18, "r²SCAN, half a hole": 1.58, "LAK, whole hole": 1.21}}, "run_times": ["r²SCAN ground state, with core levels and field gradients, in VASP, 2 runs (168 to 169 atoms): 566 to 671 s each on 16 vCPUs (AMD EPYC, Intel Xeon).", "r²SCAN single point with a core hole, and its absorption at that density, in VASP, 2 runs (168 to 169 atoms): 2,041 to 3,580 s each on 16 vCPUs (AMD EPYC).", "r²SCAN single point with half a core hole, and its absorption at that density, in VASP, 2 runs (168 to 169 atoms): 1,969 to 3,037 s each on 16 vCPUs (AMD EPYC, Intel Xeon).", "LAK single point with a core hole, and its absorption at that density, in VASP, 2 runs (168 to 169 atoms): 2,274 to 3,244 s each on 16 vCPUs (Intel Xeon).", "LAK ground state, with core levels and field gradients, in VASP, 2 runs (168 to 169 atoms): 1,191 to 1,324 s each on 16 vCPUs (AMD EPYC)."]}